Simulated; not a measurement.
{"material": "amorphous SiO₂/largely crystalline HfO₂ with an oxide layer of 50% Tm and 50% Zr", "family": "dipole layers between amorphous silica and largely crystalline hafnia", "design": {"dopant": "Tm", "codopant": "Zr", "share": 50}, "added_cations_1e14_per_cm2": {"Tm": 3.63, "Zr": 3.63}, "method": "Learned potentials made this structure. NEP89 quenched the two films, and PET-MAD relaxed them, and then, with every mass set to 25 u, melted the middle of the stack at 5000 K, held it at 3200 K for 4.5 ps, cooled it to 1400 K in 9 ps and then to 100 K, and relaxed it. r²SCAN in our DFT code at 500 eV (PAW, Γ point, dipole correction) then relaxed it for up to 12 steps, towards 0.12 eV/Å. Atoms tagged 0 stayed where the potentials put them, and those tagged 2 moved as one body. The undoped stacks' and crystalline oxides' values were calculated beforehand in our DFT code, with the same PAW files. A threshold shift is the vacuum step of a blank, which is the same stack with a layer of HfO₂, less this stack's. The learned potential is poor for open 4f shells, so it melted Lu in place of Tm, and only the DFT relaxation tells the two apart. There Tm is trivalent, with its 4f electrons held in the core, so their levels are left out of the gap.", "check_against_measurements": "This method missed its check: for six elements, differences between mean shifts were 0.32 V off, where 0.25 was allowed and predicting no change gives 0.44. That supports a large change's direction, and not its size. The other quantities are unchecked. No measured shift was compared for Tm. No measured shift was compared for Zr.", "limits": "There is no silicon channel, gate metal or fixed charge, and the layer was put at the interface by hand. The potentials have no explicit long-range electrostatics. PET-MAD's energies favour large dipoles more than r²SCAN's do, so it probably exaggerates differences between layers. The slab's free faces can set its gap. The melt's height is fixed by an assumed volume for each oxide, which the added thickness mostly repeats.", "note": "This is one small glass. Its step scatters from glass to glass by 0.6 to 1.2 V, depending on the layer, so only the mean of many is a prediction. A state's shares are as our DFT code divides it among the atoms, and another division would give other shares.", "caution": "Some of these results are doubtful; see the notes after them.", "zero_of_the_shifts": "The blank only adds HfO₂ to HfO₂, which should shift nothing, yet its vacuum step lies 0.26 ± 0.05 V from that of the stack with no layer, for an unknown cause. So the zero of these shifts is unsure by about that much, and those from the blank were mostly more negative than the measured ones. This layer's mean shift is negative from the blank and positive from the stack with no layer, so the calculation doesn't show which way it moves a threshold.", "threshold_shift_of_all_cells_V": {"mean": -0.135, "standard_error": 0.071, "cells": 128, "mean_from_the_stack_with_no_layer": 0.13}, "r2SCAN": {"vacuum_step_hafnia_less_silica_eV": -0.913, "slab_gap_eV": 3.623, "highest_filled_state_shares": {"O": 0.94, "Si": 0.0, "Hf": 0.06, "Tm": 0.0, "Zr": 0.0}, "lowest_empty_state_shares": {"O": 0.41, "Si": 0.0, "Hf": 0.31, "Tm": 0.01, "Zr": 0.26}, "threshold_shift_V": 0.459, "largest_force_left_eV_per_angstrom": 0.102, "dopants": {"Tm": {"effective_coordination_number": 5.24, "oxygen_bond_angstrom": 2.194, "share_of_its_oxygens_on_Si": 0.37, "share_of_its_oxygens_on_Hf": 0.63}, "Zr": {"effective_coordination_number": 5.45, "oxygen_bond_angstrom": 2.089, "share_of_its_oxygens_on_Si": 0.45, "share_of_its_oxygens_on_Hf": 0.68}}, "Si_O_Si_bridges": 40, "oxygens_on_one_Si": 16, "O_O_bonds": 0}, "structure_from_the_learned_potentials": {"cell_angstrom": [10.5, 10.5, 29.0], "elements": "O O Si Si Si O O O Si O O Si O O Si O Si O Si Si O O O O O Si O Si O O O O Si O Si Si O O Si O O O O Si O O O O O O Si O O Si O O O O O O Si O Si O Si Si O O O Si Si O O O O O O O Hf O O Hf O Hf O Hf Hf O Hf O Hf Hf O O Hf O O O Hf O O O O O O Hf O O Hf O O Hf O O Hf O Hf O Hf O Hf Hf Hf O Hf O Hf O O O Hf O O O O O O O O O Hf O O Hf O O O O Tm O O Tm Tm Zr O O O O O Zr Tm Zr O O O Zr", "tags": "1110001110011001101110100001111000000010001001111010111100111110101110002211112111212211122112112221222112211121111121111221221112121211221111121111111111111111111111", "positions_angstrom": [[6.291, 0.348, 10.979], [9.626, 0.896, 10.389], [0.943, 6.13, 10.906], [5.177, 0.056, 6.795], [10.236, 8.836, 7.18], [8.065, 0.122, 8.494], [9.496, 5.496, 13.641], [0.108, 10.336, 12.791], [9.659, 2.55, 16.021], [1.141, 4.42, 7.574], [4.697, 5.555, 5.614], [1.41, 3.255, 11.521], [8.262, 2.779, 15.222], [2.021, 5.082, 5.209], [1.091, 3.98, 6.008], [2.192, 6.402, 11.871], [1.757, 10.331, 12.553], [6.965, 6.523, 6.757], [9.11, 10.069, 9.608], [4.839, 4.761, 9.42], [1.219, 6.459, 9.33], [5.476, 10.496, 8.358], [7.843, 6.931, 9.09], [4.266, 1.364, 6.396], [8.49, 2.088, 6.765], [3.159, 6.142, 5.74], [2.283, 10.496, 5.424], [5.378, 10.141, 9.897], [0.65, 4.532, 10.885], [2.106, 2.386, 10.294], [3.232, 4.774, 9.276], [9.384, 10.019, 6.385], [2.674, 8.983, 5.938], [4.204, 9.258, 6.515], [2.622, 1.268, 6.408], [8.585, 3.684, 6.421], [8.774, 4.814, 7.602], [2.877, 6.382, 7.327], [2.449, 0.906, 9.713], [6.706, 0.15, 6.188], [2.934, 7.616, 5.056], [1.292, 8.655, 6.769], [8.556, 1.018, 12.95], [8.154, 0.487, 6.916], [1.854, 2.555, 5.829], [8.644, 9.137, 10.85], [3.86, 0.227, 10.097], [4.581, 2.229, 12.711], [5.131, 3.502, 10.389], [9.471, 7.399, 6.988], [5.327, 3.519, 12.0], [7.084, 4.106, 5.83], [7.434, 7.058, 11.614], [9.83, 1.093, 11.973], [6.871, 3.097, 12.334], [2.215, 1.005, 13.563], [10.009, 3.853, 5.575], [5.543, 4.683, 7.978], [2.419, 9.015, 13.215], [10.148, 7.008, 11.296], [8.869, 7.826, 11.793], [5.489, 6.05, 10.13], [3.533, 8.8, 14.439], [2.164, 1.002, 7.968], [6.621, 7.185, 10.173], [2.068, 5.464, 8.39], [0.165, 2.426, 12.187], [1.66, 10.493, 10.917], [0.197, 3.735, 16.107], [8.352, 6.4, 7.62], [6.032, 5.204, 6.504], [10.206, 9.215, 8.761], [9.28, 3.296, 22.299], [1.774, 10.157, 21.681], [10.4, 10.317, 18.046], [4.277, 1.273, 20.216], [10.192, 5.208, 19.84], [7.757, 4.698, 17.734], [3.216, 8.557, 22.129], [2.503, 10.119, 18.219], [7.651, 4.33, 20.437], [10.131, 6.863, 14.788], [9.858, 8.641, 23.944], [5.796, 3.664, 21.116], [1.804, 1.562, 23.606], [2.985, 1.521, 21.943], [3.176, 1.905, 18.569], [4.913, 5.569, 20.998], [3.452, 2.312, 14.428], [4.033, 3.339, 22.095], [8.591, 1.378, 22.095], [1.133, 9.924, 19.756], [2.776, 8.992, 15.958], [6.715, 4.713, 22.84], [5.722, 0.05, 21.026], [2.545, 5.163, 20.144], [9.67, 6.991, 22.058], [7.117, 7.704, 23.87], [5.842, 6.577, 22.919], [7.14, 10.098, 14.408], [9.785, 10.132, 21.804], [1.409, 3.513, 21.806], [1.885, 8.609, 23.759], [6.618, 1.884, 21.514], [1.523, 6.239, 14.692], [0.531, 6.883, 23.519], [1.628, 6.772, 21.82], [5.118, 3.407, 19.22], [3.787, 8.418, 17.972], [9.153, 2.296, 17.578], [1.797, 4.988, 23.829], [1.362, 10.437, 16.449], [1.753, 1.481, 19.874], [3.208, 4.167, 15.068], [9.454, 8.168, 17.455], [5.392, 8.604, 16.724], [8.624, 5.2, 22.06], [5.313, 1.855, 15.335], [8.3, 0.579, 18.444], [6.771, 5.073, 15.264], [1.208, 6.579, 19.71], [2.928, 5.133, 22.12], [0.416, 3.345, 23.5], [2.631, 6.651, 18.047], [8.287, 8.5, 22.466], [9.8, 1.38, 23.787], [6.737, 6.305, 16.841], [5.104, 4.985, 17.062], [8.181, 9.872, 16.738], [7.284, 10.294, 22.463], [4.141, 5.122, 18.849], [9.821, 5.171, 23.84], [6.553, 1.208, 17.649], [5.301, 8.348, 21.682], [7.348, 6.948, 21.371], [2.578, 8.357, 20.102], [3.846, 6.724, 23.181], [4.212, 10.481, 22.367], [10.311, 1.105, 15.504], [7.479, 9.742, 19.869], [6.439, 7.905, 19.774], [0.011, 8.206, 19.346], [2.75, 3.744, 18.037], [0.592, 10.23, 23.393], [7.821, 7.396, 18.412], [2.669, 1.484, 16.461], [5.757, 8.544, 10.002], [4.597, 10.031, 14.412], [7.882, 4.313, 13.741], [2.405, 3.677, 12.712], [0.013, 8.974, 15.611], [6.351, 0.969, 12.883], [1.784, 5.049, 16.465], [6.042, 10.373, 16.023], [4.069, 7.303, 14.275], [8.355, 7.234, 15.906], [0.106, 6.609, 16.978], [8.885, 1.811, 20.022], [9.153, 8.248, 13.368], [9.109, 10.073, 14.487], [6.383, 3.297, 16.583], [3.156, 5.644, 13.457], [5.21, 6.897, 18.588], [5.019, 9.367, 19.344], [4.94, 4.886, 12.735], [8.987, 3.839, 19.066]]}, "structure_after_r2SCAN": {"cell_angstrom": [10.5, 10.5, 29.0], "elements": "O O Si Si Si O O O Si O O Si O O Si O Si O Si Si O O O O O Si O Si O O O O Si O Si Si O O Si O O O O Si O O O O O O Si O O Si O O O O O O Si O Si O Si Si O O O Si Si O O O O O O O Hf O O Hf O Hf O Hf Hf O Hf O Hf Hf O O Hf O O O Hf O O O O O O Hf O O Hf O O Hf O O Hf O Hf O Hf O Hf Hf Hf O Hf O Hf O O O Hf O O O O O O O O O Hf O O Hf O O O O Tm O O Tm Tm Zr O O O O O Zr Tm Zr O O O Zr", "tags": "1110001110011001101110100001111000000010001001111010111100111110101110002211112111212211122112112221222112211121111121111221221112121211221111121111111111111111111111", "positions_angstrom": [[6.187, 0.232, 10.965], [9.572, 0.874, 10.359], [0.889, 6.118, 10.825], [5.177, 0.056, 6.795], [10.236, 8.836, 7.18], [8.065, 0.122, 8.494], [9.314, 5.518, 13.534], [-0.014, 10.321, 12.724], [9.387, 2.757, 15.685], [1.141, 4.42, 7.574], [4.697, 5.555, 5.614], [1.33, 3.246, 11.429], [8.043, 3.119, 14.858], [2.021, 5.082, 5.209], [1.091, 3.98, 6.008], [2.161, 6.377, 11.755], [1.626, 10.346, 12.546], [6.965, 6.523, 6.757], [9.085, 10.045, 9.588], [4.81, 4.723, 9.389], [1.172, 6.472, 9.266], [5.476, 10.496, 8.358], [7.828, 6.893, 9.093], [4.266, 1.364, 6.396], [8.49, 2.088, 6.765], [3.159, 6.142, 5.74], [2.283, 10.496, 5.424], [5.298, 10.05, 9.864], [0.573, 4.523, 10.792], [2.089, 2.414, 10.221], [3.207, 4.803, 9.301], [9.384, 10.019, 6.385], [2.674, 8.983, 5.938], [4.204, 9.258, 6.515], [2.622, 1.268, 6.408], [8.585, 3.684, 6.421], [8.774, 4.814, 7.602], [2.877, 6.382, 7.327], [2.416, 0.907, 9.688], [6.706, 0.15, 6.188], [2.934, 7.616, 5.056], [1.292, 8.655, 6.769], [8.428, 1.014, 12.861], [8.154, 0.487, 6.916], [1.854, 2.555, 5.829], [8.546, 9.077, 10.768], [3.755, 0.074, 10.016], [4.352, 2.115, 12.489], [5.036, 3.38, 10.239], [9.471, 7.399, 6.988], [5.163, 3.384, 11.848], [7.084, 4.106, 5.83], [7.398, 6.967, 11.604], [9.729, 1.103, 11.936], [6.704, 3.016, 12.204], [1.984, 0.886, 13.772], [10.009, 3.853, 5.575], [5.543, 4.683, 7.978], [2.36, 9.007, 13.035], [10.099, 6.987, 11.23], [8.823, 7.799, 11.724], [5.505, 5.944, 10.171], [3.467, 8.843, 14.262], [2.164, 1.002, 7.968], [6.585, 7.127, 10.145], [2.068, 5.464, 8.39], [0.114, 2.407, 12.121], [1.597, 10.61, 10.94], [0.026, 3.846, 15.894], [8.352, 6.4, 7.62], [6.032, 5.204, 6.504], [10.206, 9.215, 8.761], [9.082, 3.458, 21.998], [1.576, 10.318, 21.38], [10.246, 10.61, 17.799], [4.218, 1.55, 20.003], [9.959, 5.4, 19.592], [7.525, 4.933, 17.455], [3.019, 8.719, 21.828], [2.316, 10.271, 17.906], [7.44, 4.489, 20.141], [9.992, 6.869, 14.646], [9.661, 8.802, 23.643], [5.601, 3.785, 20.818], [1.607, 1.724, 23.304], [2.788, 1.682, 21.642], [3.145, 2.072, 18.315], [4.712, 5.694, 20.712], [3.32, 2.372, 14.276], [3.836, 3.5, 21.794], [8.394, 1.539, 21.794], [0.972, 10.125, 19.443], [2.687, 9.103, 15.739], [6.518, 4.874, 22.539], [5.55, 0.232, 20.763], [2.334, 5.341, 19.846], [9.473, 7.152, 21.757], [6.92, 7.865, 23.57], [5.644, 6.738, 22.618], [7.001, 10.04, 14.28], [9.587, 10.293, 21.503], [1.212, 3.674, 21.505], [1.688, 8.77, 23.458], [6.453, 2.062, 21.3], [1.423, 6.295, 14.508], [0.333, 7.045, 23.218], [1.43, 6.934, 21.52], [4.997, 3.575, 18.862], [3.575, 8.552, 17.736], [8.783, 2.52, 17.225], [1.599, 5.149, 23.528], [1.25, 10.649, 16.108], [1.72, 1.635, 19.628], [3.119, 4.222, 14.943], [9.287, 8.293, 17.251], [5.284, 8.616, 16.483], [8.427, 5.362, 21.759], [5.228, 1.938, 15.04], [8.148, 0.781, 18.182], [6.518, 5.34, 15.002], [0.993, 6.731, 19.398], [2.73, 5.295, 21.819], [0.219, 3.507, 23.199], [2.452, 6.784, 17.76], [8.089, 8.662, 22.164], [9.603, 1.542, 23.486], [6.479, 6.576, 16.55], [4.899, 5.234, 16.806], [8.034, 9.99, 16.544], [7.086, 10.455, 22.162], [3.979, 5.3, 18.614], [9.623, 5.332, 23.539], [6.344, 1.326, 17.399], [5.104, 8.51, 21.381], [7.144, 7.117, 21.071], [2.419, 8.523, 19.786], [3.649, 6.885, 22.88], [4.015, 10.643, 22.066], [10.045, 1.269, 15.273], [7.303, 9.94, 19.596], [6.256, 8.122, 19.496], [-0.157, 8.405, 19.081], [2.608, 3.864, 17.825], [0.395, 10.392, 23.092], [7.614, 7.579, 18.148], [2.646, 1.642, 16.243], [5.685, 8.447, 9.933], [4.514, 10.081, 14.196], [7.448, 4.709, 13.31], [2.301, 3.654, 12.645], [-0.075, 9.08, 15.489], [6.205, 0.959, 12.847], [1.635, 5.121, 16.295], [5.902, 10.436, 15.866], [4.019, 7.342, 14.115], [8.228, 7.401, 15.677], [-0.073, 6.664, 16.851], [8.703, 2.01, 19.727], [9.094, 8.26, 13.26], [8.957, 10.094, 14.392], [6.222, 3.518, 16.3], [3.093, 5.673, 13.367], [4.973, 7.092, 18.426], [4.831, 9.604, 19.027], [4.87, 4.774, 12.617], [8.757, 4.061, 18.743]]}, "notes_on_the_results": {"known_limit": "Where our DFT code holds a lanthanide's 4f shell in the core, it uses pslibrary's PAW files with an added f projector. That projector was set by agreement with VASP, so a repeat in VASP isn't wholly independent. "}, "run_times": ["melt and quench of 2 cells with the learned potential PET-MAD, 64 runs (166 atoms): 2,627 to 6,850 s each on 4 vCPUs (AMD EPYC, Intel Xeon).", "r²SCAN relaxation in our DFT code, 128 runs (166 atoms): 137 to 1,995 s each on 16 vCPUs (AMD EPYC, Intel Xeon).", "HSE06 single point in our DFT code, 4 runs (166 atoms): 693 to 1,357 s each on 16 vCPUs (AMD EPYC, Intel Xeon)."]}